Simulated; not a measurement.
{"formula": "YAg2InO4", "space_group": "P-3m1", "property": "orbital make-up of the electronic states", "method": {"name": "r²SCAN, with Löwdin's projections of the states", "program": "our DFT code", "known_error": "In our tests on 61 crystals, our DFT code and VASP agreed within 0.05 eV on a centre and 1 point on a share nine times in ten, but another choice of orbitals often changes a share by 10 to 60% of itself, and typically moves a centre by 0.1 eV, or by 0.3 for an early metal's d and 0.7 for a metal's p."}, "notes": ["Our DFT code projects the states on free atoms' orbitals, made orthogonal by Löwdin's method, and our own script averages over energy, so counts and shares are approximate.", "A shell's centre is the mean energy of the middle 80% of its filled states, over all its element's atoms, and its marks are the means around their 10% and 90% points. Its count includes its share of the bonds, so a formally empty shell has one too.", "What a shell has below the lowest energy that is counted, as in the 2s bands of N, O and F, is left out, so its count can be short.", "Energies are from the valence-band top, and states are counted down to −12 eV, or −17 for In 5s. A shell may have gaps between its marks, so its centre is a mean and needn't be a level. Weight in a distant band can pull a mark far out, and the centre too.", "The shares of the highest filled and the lowest empty state are means over any states that are degenerate with them. Those within 0.3 eV can differ, since a flatter band nearby can outweigh that state.", "The d shell of Y is wide enough to take in part of the neighbours' states, so its weight in the filled states can be too high.", "These states are calculated without spin–orbit coupling, which would split In 5p.", "The remaining notes are on the crystal's structure and ground state.", "r²SCAN puts Cu's and Ag's filled d levels too high, so such a compound's gap is typically 0.8 to 1.5 eV too narrow, and can close."], "caution": "Some of these results are doubtful; see the notes after them.", "values": {"filled_shells": {"Ag 4d": {"electrons_per_atom": 9.7, "centre_eV": -2.61, "lower_mark_eV": -4.2, "upper_mark_eV": -1.0}, "Y 4d": {"electrons_per_atom": 1.2, "centre_eV": -3.05, "lower_mark_eV": -4.5, "upper_mark_eV": -1.3}, "In 5s": {"electrons_per_atom": 0.6, "centre_eV": -5.33, "lower_mark_eV": -5.8, "upper_mark_eV": -2.9}, "In 5p": {"electrons_per_atom": 0.7, "centre_eV": -3.56, "lower_mark_eV": -5.2, "upper_mark_eV": -1.6}, "O 2p": {"electrons_per_atom": 5.0, "centre_eV": -2.77, "lower_mark_eV": -5.0, "upper_mark_eV": -0.9}}, "shares_within_0.3_eV_of_the_valence_band_top_percent": {"Ag 4d": 50, "O 2p": 34, "Y 4d": 1, "the rest": 15}, "shares_within_0.3_eV_of_the_conduction_band_bottom_percent": {"In 5s": 33, "Ag 4d": 13, "O 2p": 10, "In 5p": 2, "Y 4d": 1, "the rest": 41}, "shares_of_the_highest_filled_state_percent": {"Ag 4d": 49, "O 2p": 36, "the rest": 15}, "shares_of_the_lowest_empty_state_percent": {"In 5s": 34, "Ag 4d": 15, "O 2p": 5, "Y 4d": 2, "the rest": 45}}, "structure": {"cell": {"a": 3.399, "c": 12.514}, "sites": [["Ag", "2d", "1/3", "2/3", 0.2523], ["Y", "1a", 0, 0, 0], ["In", "1b", 0, 0, 0.5], ["O", "2d", "1/3", "2/3", 0.0874], ["O", "2d", "1/3", "2/3", 0.4185]], "relaxed_in": "r²SCAN", "starting_structure": "a calculated one from the Open Quantum Materials Database"}, "ground_state": {"method": "r²SCAN", "program": "our DFT code", "energy_above_hull_meV_per_atom": 20, "magnetic_order": "none"}, "notes_on_the_results": {"notes": ["The rest of the states lies in shells that aren't named, such as most elements' outer s, or in no orbital, as between the atoms. At the conduction-band bottom it is so large that the named shells are a poor description. Most metals' empty p shells aren't projected on, so their neighbours' counts and shares take in part of that weight."]}, "run_times": {"this_property": ["Our DFT code, r²SCAN single point with density of states (8 atoms, 243 k-points, 1,805-point k-mesh for the density of states): 9 s on 16 vCPUs (AMD EPYC)."]}}